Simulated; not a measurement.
{"formula": "MgPtO3", "space_group": "R3c", "property": "infrared spectrum", "method": {"name": "r²SCAN, from the harmonic vibrations at Γ and the Born charges", "program": "dft", "known_error": "In our tests of r²SCAN on 200 measured infrared and Raman lines of 41 crystals, half of the frequencies were within 1.6% and nine in ten within 7%, soft ones worst, but no intensity was compared with a measurement."}, "notes": ["By symmetry, the optical modes are 4A1 + 9E, seen in both Raman and infrared spectra; and 5A2, seen in neither.", "Only a few kinds of bond are examined in naming a mode's motion, so it may also stretch others.", "The lines are at their harmonic, transverse frequencies. Stability away from Γ wasn't calculated. Intensities are areas, averaged over directions and for a mole of the formula as it's written. A relative one has the largest as 100, and is null where symmetry forbids the line. Brackets give the direction of the field that is absorbed. Only the main shares of the kinetic energy are given.", "The values leave out spin–orbit coupling.", "The remaining notes are on the crystal's structure and ground state.", "In our tests on compounds of Rh, Ir, Pd, Pt or Au with oxygen or a halogen, the gap in r²SCAN was typically 30 to 50% narrower than HSE06's, which may itself be too wide."], "caution": "Some of these results are doubtful; see the notes after them.", "values": {"infrared_active_lines": 13, "strongest_line_cm-1": 614, "its_intensity_km_per_mol": 881, "total_intensity_km_per_mol": 2831, "highest_polar_longitudinal_frequency_cm-1": 679, "lines": [{"frequency_cm-1": 196, "symmetry": "A2", "relative_intensity": null, "raman_active": false, "kinetic_energy": "Pt 82%"}, {"frequency_cm-1": 213, "symmetry": "E (⊥ c)", "relative_intensity": 0, "raman_active": true, "kinetic_energy": "Pt 95%"}, {"frequency_cm-1": 274, "symmetry": "A1 (∥ c)", "relative_intensity": 3, "raman_active": true, "kinetic_energy": "Mg 67%, O 17%, Pt 16%"}, {"frequency_cm-1": 287, "symmetry": "E (⊥ c)", "relative_intensity": 8, "raman_active": true, "kinetic_energy": "Mg 54%, O 35%"}, {"frequency_cm-1": 334, "symmetry": "E (⊥ c)", "relative_intensity": 0, "raman_active": true, "kinetic_energy": "Mg 68%, O 31%", "motion": "stretches Mg–O"}, {"frequency_cm-1": 360, "symmetry": "A2", "relative_intensity": null, "raman_active": false, "kinetic_energy": "Mg 83%, Pt 16%", "motion": "stretches Mg–O"}, {"frequency_cm-1": 370, "symmetry": "E (⊥ c)", "relative_intensity": 3, "raman_active": true, "kinetic_energy": "O 94%"}, {"frequency_cm-1": 381, "symmetry": "A1 (∥ c)", "relative_intensity": 13, "raman_active": true, "kinetic_energy": "O 87%"}, {"frequency_cm-1": 399, "symmetry": "E (⊥ c)", "relative_intensity": 7, "raman_active": true, "kinetic_energy": "O 58%, Mg 35%", "motion": "stretches Mg–O"}, {"frequency_cm-1": 441, "symmetry": "A2", "relative_intensity": null, "raman_active": false, "kinetic_energy": "O 98%", "motion": "stretches Mg–O"}, {"frequency_cm-1": 515, "symmetry": "A1 (∥ c)", "relative_intensity": 16, "raman_active": true, "kinetic_energy": "O 84%, Mg 16%", "motion": "stretches Mg–O"}, {"frequency_cm-1": 524, "symmetry": "E (⊥ c)", "relative_intensity": 35, "raman_active": true, "kinetic_energy": "O 89%", "motion": "stretches Mg–O and Pt–O"}, {"frequency_cm-1": 575, "symmetry": "E (⊥ c)", "relative_intensity": 46, "raman_active": true, "kinetic_energy": "O 87%", "motion": "stretches Mg–O and Pt–O"}, {"frequency_cm-1": 584, "symmetry": "A2", "relative_intensity": null, "raman_active": false, "kinetic_energy": "O 98%", "motion": "stretches Mg–O and Pt–O"}, {"frequency_cm-1": 585, "symmetry": "A1 (∥ c)", "relative_intensity": 86, "raman_active": true, "kinetic_energy": "O 93%", "motion": "stretches Pt–O"}, {"frequency_cm-1": 614, "symmetry": "E (⊥ c)", "relative_intensity": 100, "raman_active": true, "kinetic_energy": "O 91%", "motion": "stretches Pt–O"}, {"frequency_cm-1": 632, "symmetry": "A2", "relative_intensity": null, "raman_active": false, "kinetic_energy": "O 99%", "motion": "stretches Pt–O"}, {"frequency_cm-1": 643, "symmetry": "E (⊥ c)", "relative_intensity": 4, "raman_active": true, "kinetic_energy": "O 96%", "motion": "stretches Pt–O"}]}, "structure": {"cell": {"a": 5.149, "c": 13.722}, "sites": [["Mg", "6a", 0, 0, 0], ["Pt", "6a", 0, 0, 0.2027], ["O", "18b", 0.0348, 0.3631, 0.273]], "relaxed_in": "r²SCAN", "starting_structure": "a calculated one from the Open Quantum Materials Database"}, "ground_state": {"method": "r²SCAN", "program": "dft", "energy_above_hull_meV_per_atom": 21, "magnetic_order": "none"}, "notes_on_the_results": {"notes": ["The second strongest line, at 585 cm⁻¹, is 86% as strong as the strongest, so a small error could make them change places.", "The Born charges, as means over directions and each element's atoms, are 2.05 for Mg, 2.80 for Pt and −1.62 for O. A line's dipole needn't follow from the mean Born charges, since their principal values run from −3.25 to −0.58 for O."]}, "run_times": {"this_property": ["r²SCAN DFPT Γ-point phonons, permittivity and Born charges with their ground state (10 atoms, 162 k-points, further k-points of its own for the field's response): 2.0 min on 4 vCPUs (Intel Xeon 6975P-C)."]}}